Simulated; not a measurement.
{"series": "the step X–H → bare X + H in a nearby bond, in a cell of charge −1 (X is the site's own atom), at the dangling bonds in a stack of SiO₂ on strained Si₀.₇₅Ge₀.₂₅(001)", "what_changes": "the site", "about": "These values are gathered from the members' own records, and the series may have further members that aren't given here. A pair of members is compared in the methods that have both. The methods disagree on it if two put it in opposite orders, each by more than any stated margin, and it's otherwise too close to tell if one is within that margin. Signs are counted likewise. A percentage is null where the mean size is within the margin. Agreement between methods doesn't show that they're right.", "quantities": [{"quantity": "the top's height over the separated reactants, with the site neutral, any molecule in the gas and any carrier at the band edge of Si₀.₇₅Ge₀.₂₅, in eV", "methods_and_checks": ["Plane-wave PAW DFT, with waves that fade out about a cutoff of 510 eV and end at 561, the one k-point (¼, ¼, ¼) and 0.01 eV of Gaussian smearing. A learned potential proposed each route, and r²SCAN and HSE06 each relaxed its ends and its elastic band, unless a member's note says otherwise. The other hybrids are single points on HSE06's path, and the other functionals on r²SCAN's. Each member has its own lowest route, so the partner atoms can differ, as well as what the series changes. A route has a start and an end. Each is this route's own local minimum, with the reactants or the products side by side, and their lowest form can lie well under it. Against 10 measured activation energies of H₂'s reaction with dangling bonds and of the H's loss, with zero-point terms, HSE06 was 0.35 eV off on average (16% of their size). That missed our marks, but beat predicting no change between like cases. The others' mean misses were: HISS 0.36 eV (17%), r²SCAN 0.39 eV (18%). At the Si and Ge of a channel, its barriers counted from H₂ in the gas were on average 0.33 eV too low (21%), and its energies to free an H atom 0.48 eV too high (18%). Some of the measured barriers count from H₂ dissolved in the oxide, which could move that first error by 0.1 eV (6%) either way. Those are all in Si, SiGe, SiC or SiO₂, and no other material's, passivant's or step's energy was checked. On SiO₂ on strained Si₀.₇₅Ge₀.₂₅(001): The disorder of so small a cell leaves a built-in field of about 0.5 V/nm in the film, in HSE06, which shifts its levels with depth. The alloy's order has two planes of pure Si and two of half Ge in turn, which a trend with depth will follow. The three planes beside interface 2 have no Ge."], "members": [{"member": "a dangling bond on Si, backed by three Si, at H110, 0.8 Å into the Si₀.₇₅Ge₀.₂₅ from interface 2, strained Si₀.₇₅Ge₀.₂₅(001) under SiO₂", "note": "In r²SCAN another route's end, with the products placed otherwise, lies 0.10 eV under this one's, so the barrier from there is that much higher.", "HSE06": 2.47, "HISS": 2.69, "r²SCAN": 2.4}, {"member": "a dangling bond on Si, backed by two Si and one Ge (a centre of the Pb family), at H106, 0.9 Å into the Si₀.₇₅Ge₀.₂₅ from interface 1, strained Si₀.₇₅Ge₀.₂₅(001) under SiO₂", "note": "In HSE06 and r²SCAN H209 ends on Si92 alone, and not midway in a bond. In r²SCAN another route's end, with the products placed otherwise, lies 0.56 eV under this one's, so the barrier from there is that much higher.", "HSE06": 2.69, "HISS": 2.96, "r²SCAN": 2.65}, {"member": "a dangling bond on Si, backed by two Si and one Ge (a model of the Pb1 centre), at H109, 1.0 Å into the Si₀.₇₅Ge₀.₂₅ from interface 1, strained Si₀.₇₅Ge₀.₂₅(001) under SiO₂", "note": "In r²SCAN another route's end, with the products placed otherwise, lies 0.24 eV under this one's, so the barrier from there is that much higher.", "HSE06": 2.87, "HISS": 3.13, "r²SCAN": 2.84}, {"member": "a dangling bond on Si, backed by two Si and one O, at H111, 0.7 Å into the Si₀.₇₅Ge₀.₂₅ from interface 2, strained Si₀.₇₅Ge₀.₂₅(001) under SiO₂", "note": "In HSE06 the path passes a well of at least 1.94 eV, which may come from a detour of the band, and only one of its tops was climbed. In r²SCAN the path passes a well of at least 1.55 eV, which may come from a detour of the band, and only one of its tops was climbed. In r²SCAN another route's end, with the products placed otherwise, lies 0.06 eV under this one's, so the barrier from there is that much higher.", "HSE06": 3.12, "HISS": 3.44, "r²SCAN": 3.06}], "agreement": {"margin": 0.05, "all methods": {"on_each_member's_sign": {"agree": 4, "disagree": 0}, "on_each_pair's_order": {"agree": 6, "disagree": 0}}, "HISS against HSE06": {"on_each_member's_sign": {"agree": 4, "disagree": 0}, "on_each_pair's_order": {"agree": 6, "disagree": 0}, "mean_difference": 0.267, "mean_absolute_difference_as_percent_of_the_mean_size": 9.6, "mean_absolute_difference_in_changes_between_members_as_percent_of_their_mean_size": 14.6}, "r²SCAN against HSE06": {"on_each_member's_sign": {"agree": 4, "disagree": 0}, "on_each_pair's_order": {"agree": 6, "disagree": 0}, "mean_difference": -0.05, "mean_absolute_difference_as_percent_of_the_mean_size": 1.8, "mean_absolute_difference_in_changes_between_members_as_percent_of_their_mean_size": 6.6}}}, {"quantity": "the reverse barrier, in eV", "methods_and_checks": ["Plane-wave PAW DFT, with waves that fade out about a cutoff of 510 eV and end at 561, the one k-point (¼, ¼, ¼) and 0.01 eV of Gaussian smearing. A learned potential proposed each route, and r²SCAN and HSE06 each relaxed its ends and its elastic band, unless a member's note says otherwise. The other hybrids are single points on HSE06's path, and the other functionals on r²SCAN's. Each member has its own lowest route, so the partner atoms can differ, as well as what the series changes. A route has a start and an end. Each is this route's own local minimum, with the reactants or the products side by side, and their lowest form can lie well under it. Against 10 measured activation energies of H₂'s reaction with dangling bonds and of the H's loss, with zero-point terms, HSE06 was 0.35 eV off on average (16% of their size). That missed our marks, but beat predicting no change between like cases. The others' mean misses were: HISS 0.36 eV (17%), r²SCAN 0.39 eV (18%). At the Si and Ge of a channel, its barriers counted from H₂ in the gas were on average 0.33 eV too low (21%), and its energies to free an H atom 0.48 eV too high (18%). Some of the measured barriers count from H₂ dissolved in the oxide, which could move that first error by 0.1 eV (6%) either way. Those are all in Si, SiGe, SiC or SiO₂, and no other material's, passivant's or step's energy was checked. On SiO₂ on strained Si₀.₇₅Ge₀.₂₅(001): The disorder of so small a cell leaves a built-in field of about 0.5 V/nm in the film, in HSE06, which shifts its levels with depth. The alloy's order has two planes of pure Si and two of half Ge in turn, which a trend with depth will follow. The three planes beside interface 2 have no Ge."], "members": [{"member": "a dangling bond on Si, backed by two Si and one Ge (a centre of the Pb family), at H106, 0.9 Å into the Si₀.₇₅Ge₀.₂₅ from interface 1, strained Si₀.₇₅Ge₀.₂₅(001) under SiO₂", "note": "In HSE06 and r²SCAN H209 ends on Si92 alone, and not midway in a bond. In r²SCAN another route's end, with the products placed otherwise, lies 0.56 eV under this one's, so the barrier from there is that much higher.", "HSE06": 0.04, "HISS": 0.04, "r²SCAN": 0.05}, {"member": "a dangling bond on Si, backed by two Si and one Ge (a model of the Pb1 centre), at H109, 1.0 Å into the Si₀.₇₅Ge₀.₂₅ from interface 1, strained Si₀.₇₅Ge₀.₂₅(001) under SiO₂", "note": "In r²SCAN another route's end, with the products placed otherwise, lies 0.24 eV under this one's, so the barrier from there is that much higher.", "HSE06": 0.32, "HISS": 0.34, "r²SCAN": 0.38}], "agreement": {"margin": 0.05, "all methods": {"on_each_member's_sign": {"agree": 1, "disagree": 0, "too_close_to_tell": 1}, "on_each_pair's_order": {"agree": 1, "disagree": 0}}, "HISS against HSE06": {"on_each_member's_sign": {"agree": 1, "disagree": 0, "too_close_to_tell": 1}, "on_each_pair's_order": {"agree": 1, "disagree": 0}, "mean_difference": 0.01, "mean_absolute_difference_as_percent_of_the_mean_size": 5.6, "mean_absolute_difference_in_changes_between_members_as_percent_of_their_mean_size": 7.1}, "r²SCAN against HSE06": {"on_each_member's_sign": {"agree": 1, "disagree": 0, "too_close_to_tell": 1}, "on_each_pair's_order": {"agree": 1, "disagree": 0}, "mean_difference": 0.035, "mean_absolute_difference_as_percent_of_the_mean_size": 19.4, "mean_absolute_difference_in_changes_between_members_as_percent_of_their_mean_size": 17.9}}}]}